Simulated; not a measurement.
{"property": "capture of carriers at a defect's level", "host": "β-Si₃N₄", "formula": "Si3N4", "space_group": "P6_3/m", "defect": "C on a site of Si next to O on a site of N", "symbol": "C_Si–O_N", "level": "(+1/0)", "lies_on": "site 1 of N's 2 kinds (3 Si at a mean 1.73 Å in the crystal)", "series": ["Capture at the levels of C_Si–O_N in β-Si₃N₄", "Capture at the (+1/0) level of C_Si in β-Si₃N₄, alone and with a neighbouring defect", "Capture at the (+1/0) level of O_N in β-Si₃N₄, alone and with a neighbouring defect"], "method": "Every value is calculated by DFT, and not measured, in our plane-wave PAW DFT code. Each is under its method's name: the screened hybrid HSE06; DD-r²SCAN, which is r²SCAN with a share of 1/ε∞ = 0.248 of unscreened exact exchange; the middle-range hybrid HISS; or plain r²SCAN, whose gap is too narrow. The cell has 168 sites, on r²SCAN's lattice, with one mean-value k-point and smooth cutoffs centred on 510 eV (HSE06 and HISS) and 540 eV (DD-r²SCAN and r²SCAN). Each charge's start came from a search of many sites, shapes and spins in r²SCAN and HSE06, on an earlier build. HSE06 relaxed those starts. To find two states that a downhill path joins, one charge's structure is then given the other charge and relaxed. Each method relaxed both states at those spins, and followed each along the line through the minima, with closed shells kept unpolarised. Lower electronic states were searched for at both minima's structures, and not at the other points. The points take a looser SCF tolerance than the default, which moved a test's energy by under 0.2 meV. Where the carrier leaves its orbital on the defect, the difference of the two curves is extended as a straight line. Levels have Kumagai and Oba's correction (Phys. Rev. B 89, 195205), and count from that method's own band edges. The ions beyond the cell are added, as a second vibration that a point charge displaces, to the relaxation energies, Huang–Rhys factors, light, barriers and cross-sections. Cross-sections follow Alkauskas, Yan and Van de Walle (Phys. Rev. B 90, 075202), on each method's anharmonic curves. All take HSE06's electron–phonon coupling with the bands within 26 meV of the edge, uncorrected for the cell's charge, and a point charge's Sommerfeld factor at HSE06's harmonic mean mass. That analysis is by our own code. There is no spin–orbit coupling, dispersion term, vibrational entropy or narrowing of the gap by vibrations.", "lab_check": {"result": "This kind missed most of the marks that were set before it was compared with measurements. Only its levels passed. The figures are HSE06's, mostly for Si, Ge and GaN, and no gate oxide or silicon nitride was checked.", "levels": "Passed in HSE06 and DD-r²SCAN, and missed in the other two. 55 of 57 were found, and missed by 0.13 eV on average (10% of the gap), and by up to 0.67. DD-r²SCAN's missed by 0.13, HISS's by 0.18 and r²SCAN's by 0.28. Differences within a host missed by 0.14 eV, which is 90% of their mean size, though those over 0.2 eV had the right sign in 93% of pairs. The only three in oxides (Ga₂O₃ and ZnO) were all about 0.4 eV too shallow (34 to 71% of their depth). HSE06's gaps of GaN and AlN are 8% too narrow, and the other hybrids' 5 to 16% too wide. Oxides' gaps may be further off.", "relaxation_energies": "Missed. 20 were too large by 0.17 eV on average (53% of the measured mean), as an offset and not a factor, and the other hybrids' were larger still. In GaN about 0.07 eV of that comes from how the measured ones are defined. Changes within a host were good to 28%, and those over 0.1 eV had the right sign in 96% of pairs. Ten phonon energies were 37% too low, largely as they leave out the ions beyond the cell.", "light": "Missed. All 16 energies were too low, by 0.45 eV on average (17%; DD-r²SCAN's missed by 12% and HISS's by 11%) and by up to 1.3 in ZnO, though changes over 0.2 eV within a host all had the right sign. Ten widths in GaN were within 11% on average, but their order was unreliable.", "cross_sections": "Missed badly. 30 of 44 got a value. The 16 that release under three times their relaxation energy were off by a median factor of 10, and by up to 10⁵. The other 14 were off by a median factor of about 6,000, and by up to 10¹⁰ or more, nearly all too low, as were all 7 at attractive centres.", "barriers": "Missed. The cross-sections' own had a value for only 11, which missed by 0.02 eV on average, or as much as their size. Of the 16 classical barriers on the curves, 8 were under 0.1 eV, and the rest were 0.12 to 2.3 eV. So a high barrier or a small cross-section here doesn't show that the real capture is slow."}, "known_error": "A random sample, of 69 levels of 25 defects, was repeated in HSE06 in a cell about twice as large, at one k-point. In gaps over 2 eV the levels moved by 0.3% of the gap on average, the relaxation energies by 1.5% of their mean and the barriers by 5% of theirs. In narrower gaps those were 1.3%, 7% and 27%, the last mostly in a few cases. Cross-sections typically moved under twofold, but at worst by over 10⁵ (in Ge). By the later, fuller set of those repeats, about one in nine distances between the minima, and one in seven Huang–Rhys factors, moved by 10% or more. Searching 26 crossings in all coordinates changed their barriers by about 20% of their mean, and lowered 5 by over 0.1 eV. In a small cell, VASP's HSE06 repeated 172 sums of the two relaxation energies to 0.3% of their mean in the wider gaps, and to 0.5% in the narrower. In one more it ended in another electronic state, and was 55% higher. A barrier that rests on an extended curve is rough. Searching 61 defects again, with three times the random moves, found a lower state at 7 of their 183 stable charges (4%).", "definitions": "Q is the mass-weighted distance along the straight line from the higher charge's minimum (x = 0) to the lower's (x = 1). A charge's relaxation energy is its energy at the other's structure above its own minimum. Its phonon energy is from the cell's curvature along Q about that minimum, and its Huang–Rhys factor counts the phonons in its relaxation. A barrier on the curves is the least classical energy at which the two states meet, with the carrier at its band's edge. Tunnelling or a crossing off the line can make a real activation energy far lower, and a repulsive centre's field adds to it. Marcus's is (released − λ)²/4λ, for the mean relaxation energy λ, where the two are within twofold. A capture is inverted if it releases more than the final charge's relaxation energy. Light's energies are vertical ones, between the level and that band's edge. They're given where they lie in the gap and both charges keep the carrier on the defect, and don't show that it glows. A width is at half height, for a Gaussian. It takes one vibration along the line for all those in the cell, and so is narrower than they would give wherever soft and stiff ones both take part. A cross-section is for direct capture by many phonons alone, into one final structure, and is the coefficient over √(3kT/m), with the density-of-states mass. It leaves out capture through excited or hydrogen-like states, other vibrations, Auger capture and light, so a real one can be far larger. The carrier is taken to be in its band, though many oxides trap holes by themselves. A host's atom between the sites, with an empty site beside it, has sometimes just swung aside by about 1 Å, with its bonds whole. A small v is a vacancy.", "notes_with_values_in_HSE06_unless_they_name_another_method": ["Some of these results are doubtful; see the notes after them."], "band_gap_eV": {"HSE06": 5.77, "DD-r²SCAN": 6.95, "HISS": 6.62, "r²SCAN": 4.99}, "level_above_valence_band_eV": {"HSE06": 3.25, "DD-r²SCAN": 3.68, "HISS": 3.68, "r²SCAN": 2.59}, "distance_between_the_minima_u½Å": {"HSE06": 0.92, "DD-r²SCAN": 0.95, "HISS": 0.91, "r²SCAN": 0.95}, "longest_move_of_an_atom_Å": {"HSE06": 0.16, "DD-r²SCAN": 0.17, "HISS": 0.15, "r²SCAN": 0.17}, "part_of_each_relaxation_energy_from_ions_beyond_the_cell_eV": 0.21, "states": [{"charge": 1, "net_spin_μB": 0, "structure_in_HSE06": "One O lies on a 3-fold site of N, with 2 Si at 1.64 Å. One C lies 0.69 Å from a 4-fold site of Si, with 3 N at 1.37 to 1.40 Å. Those two atoms are 2.64 Å apart.", "relaxation_energy_eV": {"HSE06": 1.11, "DD-r²SCAN": 1.23, "HISS": 1.2, "r²SCAN": 1.12}, "phonon_energy_meV": {"HSE06": 94, "DD-r²SCAN": 98, "HISS": 100, "r²SCAN": 92}, "Huang_Rhys_factor": {"HSE06": 11.0, "DD-r²SCAN": 12.0, "HISS": 12.0, "r²SCAN": 12.0}}, {"charge": 0, "net_spin_μB": 1, "structure_in_HSE06": "One O lies on a 3-fold site of N, with 2 Si at 1.63 to 1.64 Å. One C lies 0.84 Å from a 4-fold site of Si, with 3 N at 1.43 to 1.46 Å. Those two atoms are 2.80 Å apart.", "relaxation_energy_eV": {"HSE06": 0.81, "DD-r²SCAN": 0.89, "HISS": 0.9, "r²SCAN": 0.8}, "phonon_energy_meV": {"HSE06": 81, "DD-r²SCAN": 85, "HISS": 87, "r²SCAN": 79}, "Huang_Rhys_factor": {"HSE06": 9.0, "DD-r²SCAN": 9.7, "HISS": 9.5, "r²SCAN": 9.0}}], "electron_capture": {"reaction": "C_Si–O_N(+1) + e⁻ → C_Si–O_N(0)", "centre": "attractive", "energy_released_eV": {"HSE06": 2.51, "DD-r²SCAN": 3.27, "HISS": 2.95, "r²SCAN": 2.4}, "barrier_on_the_curves_eV": {"DD-r²SCAN": "not found, as the level stops moving", "HISS": "over 2.5"}, "Marcus's_barrier_eV": {"HSE06": 0.63, "DD-r²SCAN": 1.14, "HISS": 0.86, "r²SCAN": 0.54}, "emitted_light_eV": {"HSE06": 1.71, "DD-r²SCAN": 2.38, "HISS": 2.05, "r²SCAN": 1.61}, "its_width_at_0_K_eV": {"HSE06": 0.58, "DD-r²SCAN": 0.6, "HISS": 0.63, "r²SCAN": 0.56}, "absorbed_light_that_frees_the_carrier_eV": {"HSE06": 3.63, "DD-r²SCAN": 4.5, "HISS": 4.15, "r²SCAN": 3.52}, "doubts_on_the_cross_section": "In HSE06 the capture releases over three times its relaxation energy, where one vibration gives far too little, and other routes usually take over. An attractive centre often captures much faster through its hydrogen-like states.", "direct_multiphonon_cross_section_at_300_K_cm²": {"HSE06": 1.2e-20, "HISS": 3.5e-22, "r²SCAN": 3.3e-20}, "its_range_among_the_hybrids_in_decades": 1.5, "in_HSE06": {"coupling_eV_per_u½Å": 0.029, "coupling_taken_at": "C_Si–O_N(0)", "Sommerfeld_factor_at_300_K": 14.0, "coefficient_at_300_K_cm³_per_s": 1.7e-13, "cross_section_cm²": {"150 K": 2.1e-20, "450 K": 1.3e-20}, "its_activation_energy_near_300_K_eV": -0.01}}, "hole_capture": {"reaction": "C_Si–O_N(0) + h⁺ → C_Si–O_N(+1)", "centre": "neutral", "energy_released_eV": {"HSE06": 3.25, "DD-r²SCAN": 3.68, "HISS": 3.68, "r²SCAN": 2.59}, "Marcus's_barrier_eV": {"HSE06": 1.37, "DD-r²SCAN": 1.62, "HISS": 1.65, "r²SCAN": 0.69}, "emitted_light_eV": {"HSE06": 2.14, "DD-r²SCAN": 2.45, "HISS": 2.48, "r²SCAN": 1.47}, "its_width_at_0_K_eV": {"HSE06": 0.83, "DD-r²SCAN": 0.88, "HISS": 0.87, "r²SCAN": 0.82}, "absorbed_light_that_frees_the_carrier_eV": {"HSE06": 4.06, "DD-r²SCAN": 4.58, "HISS": 4.58, "r²SCAN": 3.38}, "direct_multiphonon_cross_section_at_300_K_cm²": {"HSE06": 3.5e-22, "DD-r²SCAN": 4e-23, "HISS": 3.5e-23, "r²SCAN": 7.7e-20}, "its_range_among_the_hybrids_in_decades": 1.0, "in_HSE06": {"coupling_eV_per_u½Å": 0.0043, "coupling_taken_at": "C_Si–O_N(+1)", "Sommerfeld_factor_at_300_K": 1.0, "coefficient_at_300_K_cm³_per_s": 4e-15, "cross_section_cm²": {"150 K": 3.2e-22, "450 K": 7e-22}, "its_activation_energy_near_300_K_eV": 0.03}}, "agreement_between_methods": {"the_level_lies": {"in the gap's upper half": "HSE06, DD-r²SCAN, HISS and r²SCAN"}, "the_lower_barrier_on_the_curves_is": {"the hole's": "HSE06, HISS and r²SCAN"}, "the_electron's_capture_is": {"inverted": "HSE06, DD-r²SCAN, HISS and r²SCAN"}, "the_hole's_capture_is": {"inverted": "HSE06, DD-r²SCAN, HISS and r²SCAN"}, "range_of_λ_among_the_hybrids_as_percent_of_its_mean": 10}, "atoms_in_HSE06": {"orbital_that_takes_the_carrier": "By Löwdin's projections at x = 0.5 and one k-point, which can make like atoms differ, it has 52% on C1 (mostly p), 10% on N1 (mostly p), 7% on N3 (mostly p) and 7% on N2 (mostly p), and 1% on the half of the atoms that is furthest from the defect.", "bonds_and_near_distances_that_change_most_Å_from_+1_to_0": ["N2–C1 1.397 → 1.463", "N3–C1 1.397 → 1.463", "Si4–N2 1.848 → 1.782", "N3–Si5 1.848 → 1.782", "N1–C1 1.369 → 1.434", "Si3–N1 1.823 → 1.767"], "columns": "atom | place at x = 0, in Å from the defect's middle | move to x = 1, in Å | moments at x = 0 and 1, in μB | Bader charges likewise", "nearest_atoms": ["O1 | -1.09 0.75 0.00 | 0.00 0.00 0.00 | 0.00 0.00 | -1.69 -1.68", "C1 | 1.09 -0.75 0.00 | 0.13 -0.09 0.00 | 0.00 0.52 | 1.45 1.03", "N1 | 1.85 0.39 0.00 | 0.00 0.07 0.00 | 0.00 0.09 | -1.84 -1.93", "N2 | 0.73 -1.33 1.22 | -0.02 -0.02 0.05 | 0.00 0.08 | -1.80 -1.90", "N3 | 0.73 -1.33 -1.22 | -0.02 -0.02 -0.05 | 0.00 0.08 | -1.80 -1.90", "Si1 | -0.75 2.35 0.00 | 0.01 -0.01 0.00 | 0.00 0.00 | 3.23 3.23", "Si2 | -2.53 -0.04 0.00 | 0.01 0.00 0.00 | 0.00 0.00 | 3.23 3.23", "Si4 | 0.52 -0.41 2.81 | -0.01 -0.01 -0.03 | 0.00 0.03 | 3.17 3.17", "Si5 | 0.52 -0.41 -2.81 | -0.01 -0.01 0.03 | 0.00 0.03 | 3.17 3.17"]}, "curves_in_HSE06": {"columns": "x | Q in u½Å | the cell's energy in eV above its own minimum, of C_Si–O_N(+1) | of C_Si–O_N(0). Brackets mark a point that the curve leaves out, as one charge's electrons are changing their state there or before it, and a dash one that wasn't obtained.", "points": ["-1.73 | -1.60 | 2.587 | 4.116", "-1.26 | -1.16 | 1.391 | 2.836", "-0.82 | -0.75 | 0.595 | 1.864", "-0.39 | -0.36 | 0.139 | 1.123", "0.00 | 0.00 | 0.000 | 0.600", "0.25 | 0.23 | 0.057 | 0.347", "0.50 | 0.46 | 0.228 | 0.159", "0.75 | 0.69 | 0.512 | 0.041", "1.00 | 0.92 | 0.906 | 0.000", "1.47 | 1.35 | 1.920 | 0.154", "2.36 | 2.19 | 4.749 | 1.403", "2.84 | 2.63 | (6.500) | 2.594"]}, "host_crystal": {"primitive_cell_Å": ["0.0000 0.0000 -2.9061", "3.8027 -6.5865 0.0000", "-7.6055 0.0000 0.0000"], "supercell_matrix": [[0, 2, 1], [0, 1, -1], [-4, -1, 0]], "nearest_image_Å": 13.2, "means_over_directions_in_r²SCAN": {"optical_permittivity": 4.02, "static_permittivity": 7.75, "mean_longitudinal_optical_phonon_meV": 130}, "masses_of_one_band_and_valley_in_HSE06": {"electron": {"density_of_states": 0.71, "harmonic_mean": 0.47}, "hole": {"density_of_states": 1.0, "harmonic_mean": 0.96}}}, "notes_on_the_results": {"notes_with_values_in_HSE06_unless_they_name_another_method": ["In DD-r²SCAN the level stops moving along the line before it reaches the conduction band. An excited state, which an extended curve may follow, or other motions could still take it there, so this doesn't show that electrons are captured slowly.", "In HISS the bound on the electron's barrier holds only on this straight line. Two parabolas with the mean relaxation energy would cross at under half that height, so a bent path may be far lower."]}, "run_times": ["HSE06 relaxation and search for lower electronic states in our DFT code, 3 runs (168 atoms): 17 to 25 s each on one H100.", "HSE06 in our DFT code: both charges' relaxations, the points of both curves, and the searches for lower electronic states (168 atoms): 144 s on one H100.", "HSE06 relaxation of the perfect supercell, and band edges in the primitive cell, in our DFT code (168 atoms): 12 s on one H200.", "HSE06 electron–phonon couplings with the band edges in our DFT code (168 atoms): 146 s on one H100.", "DD-r²SCAN in our DFT code: both charges' relaxations, the points of both curves, and the searches for lower electronic states (168 atoms): 164 s on one H100.", "DD-r²SCAN relaxation of the perfect supercell, and band edges in the primitive cell, in our DFT code (168 atoms): 16 s on one H200.", "HISS in our DFT code: both charges' relaxations, the points of both curves, and the searches for lower electronic states (168 atoms): 250 s on one H100.", "HISS relaxation of the perfect supercell, and band edges in the primitive cell, in our DFT code (168 atoms): 27 s on one H200.", "r²SCAN in our DFT code: both charges' relaxations, the points of both curves, and the searches for lower electronic states (168 atoms): 590 s on 32 vCPUs (AMD EPYC 9755).", "r²SCAN relaxation of the perfect supercell, and band edges in the primitive cell, in our DFT code (168 atoms): 9 s on 32 vCPUs (AMD EPYC)."]}